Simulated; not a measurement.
{"formula": "Y3NTe3", "space_group": "P2_1/c", "property": "band gap under pressure", "method": {"name": "r²SCAN+rVV10, from cells of slightly less and more volume with the shape and atoms relaxed, at 0 K", "program": "dft", "known_error": "In our tests of r²SCAN on nine mostly stiff crystals without moments, the gap's dE/d ln V was on average 1.0 eV from the measured one and its dE/dP 7 meV per GPa, though a soft crystal's error per GPa can be many times that."}, "notes": ["The slopes leave out spin–orbit coupling, which can change them.", "The remaining notes are on the crystal's structure and ground state.", "The gap in r²SCAN+rVV10 is typically 20 to 30% too narrow, by our tests.", "With spin–orbit coupling a gap in r²SCAN+rVV10 is usually too narrow, so it needn't be nearer the real one than the gap without."], "caution": "The crystal's structure or ground state is in some doubt; see the notes after the results.", "values": {"gap_slope_with_pressure_meV_per_GPa": -48.1, "gap_slope_with_log_volume_eV": 2.6, "least_direct_gap_slope_with_log_volume_eV": 2.67, "hydrostatic_bulk_modulus_GPa": 54.2}, "structure": {"cell": {"a": 8.086, "b": 11.914, "c": 8.629, "beta": 108.86}, "sites": [["Y", "4e", 0.1028, 0.0236, 0.3622], ["Y", "4e", 0.2668, 0.7095, 0.1547], ["Y", "4e", 0.3391, 0.0882, 0.7952], ["N", "4e", 0.1734, 0.5349, 0.1238], ["Te", "4e", 0.0083, 0.234, 0.6871], ["Te", "4e", 0.2757, 0.5202, 0.5862], ["Te", "4e", 0.4536, 0.1916, 0.517]], "relaxed_in": "r²SCAN+rVV10", "starting_structure": "a calculated one from the Materials Project"}, "ground_state": {"method": "r²SCAN+rVV10", "program": "dft", "energy_above_hull_meV_per_atom": 0, "band_gap_eV": 1.44, "band_gap_with_spin_orbit_eV": 1.28, "magnetic_order": "none"}, "notes_on_the_results": {"notes": ["With 2% less and more volume (steps of 0.02 in ln V), and the shape and atoms relaxed, the pressure changes by +1.12 and −1.04 GPa, which is a bulk modulus of 54.2 GPa. Each 1% of volume changes a by 0.30%, b by 0.37% and c by 0.27%, and the angles too.", "The r²SCAN+rVV10 gap changes by −53 meV when squeezed and by +51 meV when stretched, so dE/d ln V is 2.60 eV and dE/dP is −48.1 meV per GPa.", "The least direct gap changes by −55 meV when squeezed and by +52 meV when stretched, so its dE/d ln V is 2.67 eV and its dE/dP is −49.3 meV per GPa.", "The remaining notes are on the crystal's structure and ground state.", "The ground state's band edges weren't searched for again with spin–orbit coupling, so its gap with that may be too wide."]}, "run_times": {"this_property": ["r²SCAN+rVV10 relaxation in a fixed cell, 7 runs (28 atoms, 48 k-points): from 39 s (3 steps) to 69 s (5 steps) on 16 vCPUs (AMD EPYC), summing to 6.3 min.", "r²SCAN+rVV10 single point with band energies, 3 runs (28 atoms, 12 k-points, bands at 22 k-points): 17 to 19 s each on 16 vCPUs (AMD EPYC), summing to 54 s.", "Together these used 1.9 vCPU-hours."]}}